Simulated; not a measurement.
{"material": "amorphous Si₄O₅N₂", "defect": "electrons trapped by the film itself, singly and as a closed-shell pair", "method": "These results are calculated by density functional theory, in the hybrid HSE06 unless a key names another functional. The film is modelled by 6 periodic cells, with no surface, which were chosen from 32 for a low energy, a wide gap and few dangling bonds. First learned NEP potentials quenched them from the melt at about 4 K/ps and a chosen density, with springs against gas molecules, and the learned PET-MAD-S 1.6 annealed those. r²SCAN then aged each by keeping whichever of over 100 local disturbances lowered it, and r²SCAN+rVV10 relaxed it to zero stress. Plain r²SCAN then relaxed its atoms once more. Each site is one cell, with the deepest trap that was found in it at each charge. A pair can lie elsewhere than a single carrier, or switch several bonds, so U needn't be one trap's. Our plane-wave PAW DFT code relaxed each charge at fixed volume and spin, first in r²SCAN (500 eV) from distorted starts and from the neighbouring charges' structures, and then in HSE06 (450 eV) from the best of those, at the k-point (¼, ¼, ¼), with Γ too for the band edges. Spin–orbit coupling and zero-point motion are left out. Charged cells have Kumagai and Oba's correction, and vertical levels that of Gake et al., both in our own code, with the film's dielectric constants from perturbation theory in r²SCAN, at Γ in one to three of its cells.", "known_error": "In our tests, mostly on vacancies, H and main-group guests in oxides and nitrides, a site's thermodynamic level in HSE06 moved by 0.05 eV in VASP at the same structures (root mean square), by 0.2 in a cell four times as large, and by 0.2 with 60% more starts, which moved a mean of six sites by 0.1. Most hardly moved, and a few by 1 eV or more. Those starts moved HSE06's vertical levels by 0.4 eV, and formation energies in both HSE06 and r²SCAN by 0.2, apart from two sites in Si₃N₄. Where we compared them, HSE06's gaps of such cells lay from about 1.5 eV under measured ones (SiO₂ and AlN) to about 1 over (Nb₂O₅), so whether a level near an edge is in a real film's gap isn't settled.", "check_against_measurements": "We found no measured level of an identified defect in an amorphous nitride. In HSE06, eleven vertical levels in amorphous oxides were 0.9 eV from measured absorption, photoemission and detrapping energies (root mean square), which misses our bar of 0.6, though an absorption also has the attraction that these leave out. The error in a change was 1.2 eV, against 2.1 for predicting none. HSE06's thermodynamic levels in two silicate glasses failed against redox potentials in melts: under 80% of pairs were in order, and changes were worse than predicting none. A melt compensates each charge and these cells don't, and the errors follow the defect's charge, by about 1 eV for each unit.", "warnings": ["Some of these results are doubtful; see the notes after them."], "definitions": "A level is the Fermi level at which two relaxed charges are equal in energy, whatever barrier lies between them. A vertical level keeps the atoms of its first charge, and has no attraction between electron and hole. Each method's edges are its own highest filled and lowest empty levels of the same cell with nothing added. They can be tail states, and they and the film's own traps can lie on the miscoordinated atoms that a fast quench leaves. U is the level at which a charge gains an electron less that at which it loses one. A carrier counts as spread if under about half of it lies in a sphere of 15 atoms' volume. So small a cell can't hold a shallow, hydrogen-like state. A state with no unpaired electron is spin-restricted. Each method has its own state of each charge, which is the lowest that it found, except that one with a spread carrier has to be 0.7 eV lower to count. Charges that weren't tried can be lower, as the film itself can trap further carriers. A bond is any contact within 0.45 Å of the covalent radii's sum that no third atom bridges at over 80°. An atom's spin or share is that in its Voronoi cell.", "charges_tried": ["0", "−1", "−2"], "site": "4 of 6", "the_host_cells_atoms_by_number_of_bonds_in_r2scan": {"N": {"3": 20}, "O": {"2": 50}, "Si": {"4": 40}}, "structure_before_relaxing_made_from_the_r2scan_host": {"lattice_angstrom": [[11.634, 0.081, 0.13], [0.072, 10.887, 0.218], [0.131, 0.229, 11.407]], "positions_angstrom": {"N1": [5.5, 7.4, 11.11], "N2": [5.78, 10.94, 4.86], "N3": [0.69, 7.97, 0.64], "N4": [2.12, 9.98, 9.23], "N5": [9.8, 7.62, 12.07], "N6": [10.91, 5.09, 2.33], "N7": [3.94, 0.5, 9.6], "N8": [4.57, 8.75, 9.26], "N9": [9.28, 4.69, 0.34], "N10": [4.95, 4.87, 10.03], "N11": [6.13, 4.45, 7.3], "N12": [11.59, 7.49, 3.46], "N13": [0.51, 0.34, 4.69], "N14": [11.84, 6.14, 11.01], "N15": [1.89, 5.86, 1.93], "N16": [-0.2, 3.01, 0.3], "N17": [7.74, 4.02, 9.64], "N18": [2.92, 6.78, 10.64], "N19": [6.68, 0.52, 10.71], "N20": [10.61, 3.16, 5.19], "O21": [3.92, 6.02, 3.93], "O22": [7.98, 4.08, 4.97], "O23": [8.92, 4.46, 7.3], "O24": [6.73, 4.95, 0.52], "O25": [9.63, 2.28, 8.35], "O26": [8.79, 9.92, 0.2], "O27": [10.57, 6.12, 5.68], "O28": [1.85, 9.17, 4.85], "O29": [2.54, 2.8, 7.56], "O30": [9.46, 2.97, 2.76], "O31": [3.2, 11.35, 3.69], "O32": [6.92, 0.56, 2.13], "O33": [2.06, 4.56, 9.42], "O34": [8.93, 7.74, 4.4], "O35": [6.54, 7.03, 8.44], "O36": [5.43, 2.13, 3.46], "O37": [8.08, 1.61, 4.38], "O38": [3.67, 5.8, 7.96], "O39": [4.35, 5.2, 1.32], "O40": [0.36, 2.37, 2.86], "O41": [11.3, 8.68, 9.73], "O42": [5.16, 6.63, 6.15], "O43": [5.59, 2.44, 9.02], "O44": [0.9, 9.08, 7.18], "O45": [1.57, 0.88, 11.17], "O46": [10.46, 4.46, 9.43], "O47": [3.73, 4.32, 5.83], "O48": [0.88, 5.04, 4.41], "O49": [5.04, 1.81, 0.3], "O50": [1.63, 2.74, 5.1], "O51": [3.3, 9.46, 11.58], "O52": [7.85, 8.63, 2.26], "O53": [4.09, 7.69, 2.33], "O54": [0.49, 4.34, 7.08], "O55": [3.92, 1.74, 5.64], "O56": [10.64, 1.11, 10.55], "O57": [4.25, 10.2, 7.05], "O58": [8.82, 10.91, 9.17], "O59": [4.41, 8.71, 4.84], "O60": [7.68, 6.39, 6.2], "O61": [1.29, 9.88, 2.48], "O62": [11.31, 11.01, 8.44], "O63": [7.36, 8.97, 9.81], "O64": [6.49, 8.84, 6.5], "O65": [10.79, 8.93, 5.56], "O66": [0.68, 2.49, 9.22], "O67": [7.64, 2.49, 0.63], "O68": [10.43, 9.51, 2.14], "O69": [8.31, 6.04, 2.57], "O70": [6.32, 7.25, 3.83], "Si71": [7.95, 4.17, 11.35], "Si72": [6.58, 1.28, 0.72], "Si73": [6.5, 7.27, 6.83], "Si74": [11.42, 4.7, 5.72], "Si75": [4.72, 7.48, 3.86], "Si76": [5.26, 1.36, 10.18], "Si77": [3.51, 6.12, 2.35], "Si78": [9.15, 8.89, 1.35], "Si79": [1.83, 10.48, 3.87], "Si80": [2.94, 2.93, 6.01], "Si81": [4.4, 1.12, 4.25], "Si82": [6.09, 8.05, 9.62], "Si83": [3.78, 10.1, 8.61], "Si84": [0.57, 9.61, 8.66], "Si85": [5.26, 9.67, 5.84], "Si86": [7.92, 10.36, 10.37], "Si87": [3.96, 8.17, 10.79], "Si88": [9.54, 5.86, 1.53], "Si89": [7.63, 4.78, 6.4], "Si90": [11.87, 8.76, 2.27], "Si91": [5.44, 5.73, 11.47], "Si92": [0.53, 9.64, 5.71], "Si93": [7.81, 7.39, 3.3], "Si94": [6.11, 3.98, 9.0], "Si95": [10.92, 4.71, 10.96], "Si96": [0.54, 5.82, 3.02], "Si97": [-0.7, 3.27, 1.98], "Si98": [10.08, 0.9, 9.03], "Si99": [10.47, 7.53, 4.8], "Si100": [3.39, 5.48, 9.53], "Si101": [2.67, 10.72, 10.69], "Si102": [0.36, 1.9, 10.71], "Si103": [11.21, 7.77, 11.09], "Si104": [0.3, 2.05, 4.48], "Si105": [6.72, 1.08, 3.67], "Si106": [1.36, 3.61, 8.29], "Si107": [9.04, 2.97, 4.35], "Si108": [9.17, 3.78, 8.72], "Si109": [1.47, 6.44, 0.34], "Si110": [4.63, 5.24, 6.79]}}, "gap_in_hse06_ev": 5.61, "gap_in_r2scan_ev": 4.63, "levels": [{"charges": "0/−1", "above_valence_edge_in_hse06_ev": 5.31, "below_conduction_edge_in_hse06_ev": 0.3, "above_valence_edge_in_r2scan_ev": 4.54}, {"charges": "−1/−2", "above_valence_edge_in_hse06_ev": 4.88, "below_conduction_edge_in_hse06_ev": 0.72, "above_valence_edge_in_r2scan_ev": 4.13}, {"charges": "0/−2", "above_valence_edge_in_hse06_ev": 5.09, "below_conduction_edge_in_hse06_ev": 0.51, "above_valence_edge_in_r2scan_ev": 4.33}], "vertical_levels": [{"from_charge": "−1", "to_charge": "0", "above_valence_edge_in_hse06_ev": 2.18, "below_conduction_edge_in_hse06_ev": 3.43}, {"from_charge": "−1", "to_charge": "−2", "above_valence_edge_in_hse06_ev": 6.6, "below_conduction_edge_in_hse06_ev": -1.0, "notes_on_hse06": ["Here it lies within the conduction band."]}, {"from_charge": "−2", "to_charge": "−1", "above_valence_edge_in_hse06_ev": 1.98, "below_conduction_edge_in_hse06_ev": 3.63}], "u_by_charge_in_hse06_ev": {"−1": -0.43}, "states_in_hse06": [{"charge": "0", "unpaired_electrons": 0, "lowest_of_the_charges_tried_at_fermi_levels": "below 5.09 eV", "unpaired_electrons_tried_in_either_method": [0], "starts": {"HSE06": 1, "r²SCAN": 6}, "largest_force_ev_per_angstrom": 0.037}, {"charge": "−1", "unpaired_electrons": 1, "carriers": "bound", "correction_included_in_hse06_ev": 0.39, "atoms_with_most_spin": [{"atom": "Si74", "spin": 0.62, "bonds": "O at 1.67, O at 1.68, O at 1.70 Å"}], "other_minima": [{"uncorrected_energy_over_this_in_hse06_ev": 0.22, "unpaired_electrons": 1}, {"uncorrected_energy_over_this_in_hse06_ev": 0.28, "unpaired_electrons": 1}, {"uncorrected_energy_over_this_in_hse06_ev": 0.4, "unpaired_electrons": 1}, {"uncorrected_energy_over_this_in_hse06_ev": 0.62, "unpaired_electrons": 1}], "unpaired_electrons_tried_in_either_method": [1], "starts": {"HSE06": 6, "r²SCAN": 14}, "largest_force_ev_per_angstrom": 0.03, "relaxed_positions_of_atoms_that_moved_over_0.15_angstrom": {"N13": [0.76, 0.37, 4.7], "N20": [10.32, 2.39, 5.3], "O22": [7.94, 3.84, 5.04], "O27": [10.93, 6.66, 5.97], "O31": [3.24, 11.26, 3.51], "O32": [6.69, 0.45, 2.02], "O33": [2.23, 4.44, 9.64], "O37": [7.94, 1.44, 4.17], "O40": [0.37, 2.47, 2.98], "O48": [0.99, 5.31, 4.5], "O50": [1.38, 2.89, 5.3], "O54": [0.79, 4.71, 7.32], "O55": [3.66, 1.69, 5.52], "O60": [7.63, 6.28, 6.1], "O63": [7.3, 9.05, 9.66], "O65": [10.78, 9.25, 5.4], "O67": [7.5, 2.52, 0.7], "O68": [10.44, 9.57, 2.0], "Si74": [11.65, 5.15, 5.98], "Si99": [10.55, 7.76, 4.84], "Si104": [0.17, 2.0, 4.58], "Si105": [6.56, 0.99, 3.56], "Si106": [1.48, 3.68, 8.41], "Si107": [9.0, 2.69, 4.38]}}, {"charge": "−2", "unpaired_electrons": 0, "carriers": "bound", "lowest_of_the_charges_tried_at_fermi_levels": "above 5.09 eV", "correction_included_in_hse06_ev": 1.46, "shortest_new_or_shortened_unbridged_contacts_between_the_films_cations": ["Si84–Si92 at 2.32 Å"], "unpaired_electrons_tried_in_either_method": [0], "starts": {"HSE06": 1, "r²SCAN": 44}, "largest_force_ev_per_angstrom": 0.036, "relaxed_positions_of_atoms_that_moved_over_0.15_angstrom": {"N13": [0.26, 0.53, 4.37], "O27": [10.39, 5.94, 5.62], "O28": [1.83, 9.38, 5.51], "O31": [3.1, 11.21, 4.01], "O34": [8.96, 7.85, 4.53], "O40": [0.51, 2.71, 2.76], "O44": [1.45, 6.93, 6.62], "O52": [7.96, 8.73, 2.36], "O61": [1.43, 9.56, 2.9], "O65": [10.99, 8.54, 6.0], "Si79": [1.61, 10.44, 4.3], "Si84": [0.59, 9.48, 8.48], "Si90": [11.92, 8.71, 2.42], "Si92": [0.92, 8.38, 6.47], "Si93": [7.9, 7.49, 3.39], "Si99": [10.48, 7.44, 4.96], "Si104": [0.35, 2.13, 4.32]}}], "notes_on_the_results": {"warnings": ["HSE06 often shares a hole between two O in silica, as at five of our six sites of Al there, where spin resonance finds it on one."]}}